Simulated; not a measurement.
{"formula": "LaTh2PuS4", "space_group": "P2/m", "property": "magnetic ground state among collinear orders", "method": {"name": "r²SCAN", "program": "dft", "known_error": "On compounds of Ce, Yb and the actinides in our tests, it told rightly whether a magnet has a net moment or is an antiferromagnet in 29 of 41, and gave moments to 30 of 43 that have no magnetic order."}, "notes": ["The moments are spins alone, and a site's is that within a sphere whose radius is about 0.4 of its atom's shortest bond.", "The values with spin–orbit coupling rest on a further run, with no atom moved and the spins started along c. All the others leave it out. A small change in an actinide's spin doesn't show that the coupling matters little.", "A partly filled 5f shell has several states in r²SCAN, and a calculation can end in one that is up to 0.1 eV per atom above the lowest, with another gap and another ranking of the magnetic orders. In our tests, r²SCAN's volumes for metals with moments on plutonium ran from 6% too small to 10% too large.", "The moments on plutonium are the spins alone, without the orbital moment, which opposes the spin and is usually as large or larger. The real moments on plutonium, and their order, may be quite different, and in many such metals they vanish. With five 5f electrons plutonium's real moment is about 1 μB at most, and with six it is zero, so a larger spin here doesn't mean a larger real moment.", "The fillings of the 5f orbitals in these states weren't compared, so some of the difference between them may not be a coupling of the spins.", "DFT can miss strong correlation in the 5f bands of plutonium, so the real states at the Fermi level may be quite different.", "r²SCAN can give a metal moments that are too large, or that the real one lacks, and can choose the wrong order."], "caution": "Some of these results are doubtful; see the notes after them.", "values": {"magnetic_order": "antiferromagnetic", "kind_of_order_is_decided_in_this_method": true, "net_moment_μB_per_formula_unit": 0.0, "site_moments_μB": {"Pu": [5.03, -5.03]}, "with_spin_orbit": {"sizes_of_spin_moments_μB": {"Pu": 4.8}}, "without_it_on_the_same_k_points": {"sizes_of_spin_moments_μB": {"Pu": 5.03}}, "list_of_orders": [{"order": "the ground state's order (spins opposed in all of the Pu–Pu pairs at 4.04 Å, none at 7.03 Å and all at 7.06 Å)", "energy_meV_per_magnetic_atom": -11.5}, {"order": "spins opposed in all of the Pu–Pu pairs at 4.04 Å, all at 7.03 Å and none at 7.06 Å", "energy_meV_per_magnetic_atom": -4.7}, {"order": "parallel spins", "energy_meV_per_magnetic_atom": 0}, {"order": "spins opposed in all of the Pu–Pu pairs at 4.04 Å, all at 7.03 Å and all at 7.06 Å", "energy_meV_per_magnetic_atom": 10.2}]}, "structure": {"cell": {"a": 7, "b": 4.061, "c": 7.075, "beta": 109.48}, "sites": [["La", "1a", 0, 0, 0], ["Th", "1f", 0, 0.5, 0.5], ["Th", "1g", 0.5, 0, 0.5], ["Pu", "1e", 0.5, 0.5, 0], ["S", "2m", 0.2556, 0, 0.7518], ["S", "2n", 0.2563, 0.5, 0.2518]], "relaxed_in": "r²SCAN", "starting_structure": "a calculated one from the Alexandria database"}, "ground_state": {"method": "r²SCAN", "program": "dft", "energy_above_hull_meV_per_atom": 19}, "notes_on_the_results": {"notes": ["By their coarse meshes of k-points, the list's energies can be several meV off.", "Spins are opposed in all of the Pu–Pu pairs at 4.06 Å. The spins form alternating (011) layers, 3.5 Å apart.", "This is the lowest state found from eight collinear starts. The list's distances and energies, per Pu, are from rougher runs with fewer k-points, on the structure relaxed from parallel spins. With the two compared states relaxed and with the full k-points, this state lies 23 meV per Pu below parallel spins. The list leaves out further states, from +14.1 up."]}}